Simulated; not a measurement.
{"formula": "BaCrO4", "space_group": "Pnma", "property": "an insulator's optical gap, which is its quasiparticle gap less the exciton's binding", "method": {"name": "G₀W₀ with the Bethe–Salpeter equation, starting from the crystal as relaxed in r²SCAN", "program": "dft", "as_run": ["Optical gap by G₀W₀ and the Bethe–Salpeter equation, in the DFT code, from r²SCAN's states on its structure from r²SCAN. Spin–orbit coupling, phonons and the ions' screening are left out."], "by_quantity": ["optical gap: G₀W₀ and the Bethe–Salpeter equation, for the lowest exciton, which may be dark or indirect"], "in_general": "The lowest singlet exciton's binding energy is taken off G₀W₀'s gap from r²SCAN. Spin–orbit coupling, phonons and the ions' screening are left out. The result missed 45 measured optical gaps above 3 eV by 0.4 eV on average, against HSE06's 0.8. It averaged 0.3 eV too low above 5 eV. Those tests extrapolated the basis, where this calculation takes the DFT code's correction for it, and their errors needn't hold where compact d or f levels form a band edge. The DFT code calculates the quasiparticle levels and solves the equation. Our own scripts extrapolate both in k-points, apply the DFT code's correction for the incomplete basis, subtract the binding from the gap, and use the Wannier–Mott formula for an exciton that is too wide.", "caveats": ["No parameter was fitted to measurement, but r²SCAN is G₀W₀'s usual start here because it came nearest to measured gaps in tests, which may have included this crystal."]}, "notes": ["Optical gap by G₀W₀ and the Bethe–Salpeter equation, in the DFT code, from r²SCAN's states on its structure from r²SCAN. Spin–orbit coupling, phonons and the ions' screening are left out."], "caution": "Some of these results are doubtful; see the notes after them.", "values": {"optical_gap_by_G₀W₀_and_the_Bethe–Salpeter_equation_in_eV": 2.76, "energy_of_the_lowest_direct_exciton_by_G₀W₀_and_the_Bethe–Salpeter_equation_in_eV": 2.79, "excess_of_the_least_direct_gap_over_the_band_gap_by_G₀W₀_before_the_exciton_in_eV": 0.03, "binding_energy_of_the_exciton_that_the_optical_gap_counts_in_eV": 2.31, "band_gap_by_G₀W₀_before_the_exciton_in_eV": 5.07, "is_found_to_have_a_dark_or_weak_lowest_exciton_with_no_bright_line_within_0.4_eV_(counted_as_no_if_its_brightness_isn't_calculated)": null}, "structure": {"cell": {"a": 9.102, "b": 5.534, "c": 7.337}, "sites": [["Ba", "4c", 0.1836, 0.25, 0.1556], ["Cr", "4c", 0.058, 0.25, 0.6939], ["O", "4c", 0.1822, 0.25, 0.5334], ["O", "4c", 0.3907, 0.25, 0.8856], ["O", "8d", 0.0816, 0.0091, 0.8222]], "relaxed_in": "r²SCAN", "starting_structure": "a calculated one from the Materials Project"}, "notes_on_the_results": {"notes": ["Band gap by G₀W₀: 5.07 eV, indirect, from the zone-boundary point k = (0.5, 0, 0.5) to Γ. The least direct gap is 5.10 eV, at Γ. Other k-points, in another valley or along a flat band, lie so near an edge in energy that whether the gap is direct is too close to tell. Taken at face value, the valence band is 0.01 eV lower at a point near k = (0, 0, 0.33) than at the zone-boundary point k = (0.5, 0, 0.5), and the conduction band is 0.03 eV higher at a point near k = (0, 0, 0.33) than at Γ. Here k is in the reciprocal axes of the conventional cell.", "On r²SCAN's bands, all moved by one shift, the equation binds the lowest singlet exciton by 2.40 eV below the least direct gap, with an electronic permittivity of 3.21 in the random-phase approximation, after numerical corrections to the 2.38 and 2.38 eV that meshes of 24 and 64 k-points give. On G₀W₀'s own levels, by a run on a coarse mesh, that becomes 2.31 eV.", "The lowest singlet is dark. It sets the optical gap all the same, since it can still absorb a little, by itself or with a phonon. Where the first bright line lies isn't settled.", "Optical gap: 2.76 eV, with a numerical error of about 0.26 eV. That error's share from the basis isn't measured for this crystal, but is taken as 40% of G₀W₀'s correction for it, and at least 0.25 eV. The binding energy is taken off the band gap, which lies a little under the least direct one.", "The compact d levels of Cr converge very slowly with the basis in GW, so where they form a band edge, the gap rests on the DFT code's correction for that basis, and may be off by a few tenths of an eV. But its accuracy isn't established for Cr, where the error may be larger."], "on_the_method": {"caveats": ["The compact d levels of Cr converge very slowly with the basis in GW, so where they form a band edge, the gap rests on the DFT code's correction for that basis, and may be off by a few tenths of an eV. But its accuracy isn't established for Cr, where the error may be larger."], "uncertainty_of_the_calculation": {"optical gap": "0.26 eV"}}}, "run_times": {"this_calculation": ["G₀W₀@r²SCAN quasiparticle energies with their ground state (24 atoms, 8 k-points, 935 bands, 100 eV screening cutoff): 15 min on 4 vCPUs (Intel Xeon).", "G₀W₀@r²SCAN quasiparticle energies with their ground state (24 atoms, 16 k-points, 935 bands, 100 eV screening cutoff): 7.8 min on 16 vCPUs (AMD EPYC).", "G₀W₀@r²SCAN quasiparticle energies without the basis correction, with their ground state (24 atoms, 16 k-points, 935 bands, 100 eV screening cutoff): 1.9 min on 16 vCPUs (Intel Xeon).", "G₀W₀@r²SCAN quasiparticle energies with the basis correction, with their ground state (24 atoms, 16 k-points, 601 bands, 101 eV screening cutoff): 1.7 min on 16 vCPUs (Intel Xeon).", "r²SCAN single point with band energies (24 atoms, 24 k-points, bands at 2 k-points): 27 s on 4 vCPUs (Intel Xeon).", "r²SCAN single point with band energies, 2 runs (24 atoms, 96 k-points): 11 s (bands at 12 k-points) and 17 s (bands at 53 k-points) on 16 vCPUs (AMD EPYC).", "r²SCAN DFPT permittivity and Born charges with their ground state (24 atoms, 36 k-points): 1.9 min on 16 vCPUs (AMD EPYC).", "BSE@r²SCAN singlet and triplet excitons with their ground state and RPA screening, 4 runs (24 atoms, 29 valence and 12 conduction bands, 297 empty bands in the screening, 50 eV screening cutoff): from 55 s (18 k-points) to 12 min (64 k-points) on 16 vCPUs, summing to 17 min.", "BSE@r²SCAN singlet and triplet excitons with their ground state and RPA screening (24 atoms, 18 k-points, 53 valence and 47 conduction bands, 968 empty bands in the screening, 110 eV screening cutoff): 6.9 min on 32 vCPUs (AMD EPYC).", "BSE@G₀W₀@r²SCAN singlet exciton with its quasiparticle energies and ground state (24 atoms, 24 k-points, 29 valence and 12 conduction bands, 839 empty bands in the screening, 100 eV screening cutoff): 12 min on 16 vCPUs (AMD EPYC).", "Together these used 16 vCPU-hours."]}}